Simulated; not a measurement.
{"formula": "Cu6MgOF11", "space_group": "P1", "property": "magnetic ordering temperature, exchange couplings and magnons", "method": {"name": "r²SCAN+U (U = 3 eV on Cu) fit to collinear orders' energies, with a classical Monte Carlo", "program": "The DFT code and UppASD 6.0.2", "known_error": "Our tests had too few crystals with such spins to give its error."}, "notes": ["These values belong to the calculated collinear order, which may well not be the real one, and another order would have others.", "The couplings are from the energies of collinear orders, with the relaxed crystal held. 23 runs were made, in cells of up to 38 atoms. The k-meshes have 48 to 90 points.", "The Curie–Weiss temperature is much rougher than an ordering temperature, and can have the wrong sign where couplings compete.", "With the same couplings, quantum spins S would have mean-field and Curie–Weiss temperatures (S + 1)/S times as large as these classical ones.", "With a U the couplings and magnons may still be too strong. Classical spins order too low, which can hide that in the temperature.", "An element's sites are numbered as they come in the structure.", "The remaining notes are on the crystal's structure and ground state.", "In our tests on five chlorides and bromides, the gap in r²SCAN with a U was up to 1.5 eV too narrow. We have tested no fluoride, whose gap may be several eV too narrow.", "r²SCAN+U can choose the wrong magnetic order, or give one to a crystal that really has none."], "caution": "The crystal's structure or ground state is in some doubt; see the notes after the results.", "structure": {"cell": {"a": 5.193, "b": 5.423, "c": 8.076, "alpha": 93.26, "beta": 91.04, "gamma": 85.28}, "sites": [["Cu", "1a", 0, 0, 0], ["Cu", "1a", 0.0419, 0.7015, 0.6525], ["Cu", "1a", 0.0259, 0.3391, 0.3376], ["Cu", "1a", 0.524, 0.2971, 0.5584], ["Cu", "1a", 0.5109, 0.8345, 0.342], ["Cu", "1a", 0.4927, 0.2291, 0.1589], ["Mg", "1a", 0.5196, 0.841, 0.8296], ["O", "1a", 0.3513, 0.1653, 0.3669], ["F", "1a", 0.1895, -0.0076, 0.7444], ["F", "1a", 0.1249, 0.3039, 0.0874], ["F", "1a", 0.2171, 0.6783, 0.4065], ["F", "1a", 0.3386, 0.8392, 0.0453], ["F", "1a", 0.3718, 0.5393, 0.7366], ["F", "1a", 0.6562, 0.1643, 0.9417], ["F", "1a", 0.7001, 0.8788, 0.6165], ["F", "1a", 0.7042, 0.5215, 0.275], ["F", "1a", 0.8563, 0.7118, 0.9109], ["F", "1a", 0.8005, 0.0087, 0.2496], ["F", "1a", 0.9085, 0.3973, 0.5742]], "relaxed_in": "r²SCAN+U (U = 3 eV on Cu)", "starting_structure": "a calculated one from the Materials Project"}, "values": {"curie_temperature_K": null}, "ground_state": {"method": "r²SCAN+U", "program": "dft", "energy_above_hull_meV_per_atom": 97, "magnetic_order": "ferrimagnetic", "kind_of_order_is_decided_in_this_method": false}, "notes_on_the_results": {"notes": ["Without a U, this fit gave KCuF₃ five times its measured temperature, so with spins on Cu none of the figures below is given as a value.", "They are fitted to E = −Σ J e·e over pairs of unit vectors, so a positive J favours parallel spins. There are 16 couplings, out to 4.0 Å, which take in those of longer bonds. Of the couplings, 1 is too small to tell from none, and taken as none. The fit has no separate term for one bond within that reach, at 3.89 Å, so its coupling is either missing or taken in by others. The fit misses the energies by 0.02 meV per spin, where those energies span 13 meV per spin. The spins are Cu1 1.0, Cu2 1.0, Cu3 1.0, Cu5 1.0 and Cu6 1.0 μB, by the orders' net moments.", "The chief couplings in meV, each with the first atom's number of such neighbours and how their spins lie: Cu5–Cu6 +10.0 (1 at 2.66 Å, parallel), +0.45 (1 at 3.53 Å, parallel); Cu3–Cu6 +8.1 (1 at 2.85 Å, opposed), +0.7 (1 at 3.18 Å, opposed); Cu1–Cu6 +0.49 (1 at 3.09 Å, parallel), +1.1 (1 at 3.16 Å, parallel); Cu2–Cu3 +1.9 (1 at 3.13 Å, opposed); Cu1–Cu2 −0.41 (1 at 3.16 Å, parallel); Cu3–Cu5 −17.3 (1 at 3.56 Å, opposed), −1.8 (1 at 3.63 Å, opposed), −0.6 (1 at 3.83 Å, opposed), −1.3 (1 at 3.98 Å, opposed); Cu2–Cu5 +0.45 (1 at 3.67 Å, parallel), +0.41 (1 at 3.75 Å, parallel); Cu1–Cu5 +1.3 (1 at 3.97 Å, parallel).", "All of one atom's couplings add up to: Cu1 +2.54, Cu2 −1.48, Cu3 +10.2, Cu5 +33.5, Cu6 +3.20 meV. In such a sum each counts as positive where it favours this order. In the model, parallel spins lie 4.1 meV per spin above this order, with the structure held.", "Cooled in UppASD, the model ends in a spiral or canted state, 0.74 meV per spin below this order. That gain is 13.3% of the cooled state's energy. In that state the Cu3–Cu6 pairs at 2.85 Å that are opposed in this order have a mean cosine of −0.25, and the Cu2–Cu3 pairs at 3.13 Å that are opposed in this order have a mean cosine of +0.96.", "In a classical Monte Carlo (UppASD) the cooled state orders at 13 K, against 82 K in mean field. That state isn't the collinear order that was calculated. The Curie–Weiss temperature is +5.6 K for these classical spins. In a ferrimagnet the Curie–Weiss temperature describes only the susceptibility far above the transition, and says little about the transition itself.", "The remaining notes are on the crystal's structure and ground state.", "The crystal's relaxation moved far from the starting structure.", "Started from a learned potential's guess instead, DFT relaxes the crystal into another form, with space group P1 and 12.04 Å³ per atom, which is 13 meV per atom lower.", "Another structure of this formula, one from the Materials Project in space group P1 too but with its atoms arranged differently, lies 12 meV per atom below the crystal.", "The magnetic order is undecided, since the lowest states are too close to rank with confidence."]}, "run_times": {"this_property": ["r²SCAN+U single point, 23 runs (spin-polarised): from 16 s (19 atoms, 90 k-points) to 2.3 min (38 atoms, 48 k-points) on 16 vCPUs, summing to 27 min.", "UppASD, classical Heisenberg Monte Carlo temperature scan with the model's ground state (5 spins and 15 couplings per cell, supercells of some thousands of spins): 32 s on 16 vCPUs (AMD EPYC).", "Together these used 7.3 vCPU-hours."]}}